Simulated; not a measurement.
{"formula": "Au2Sb", "space_group": "Cmcm", "property": "Bader charges", "method": {"name": "r²SCAN, with Bader's analysis of the density", "program": "our DFT code", "known_error": "In our tests on over 100 crystals, our DFT code's and VASP's mean charges of an element differed by 0.01 e in the median, and by about 0.3 e at most, in perchlorates, where our DFT code's match a calculation with all the electrons."}, "notes": ["Sites are numbered by element in the order of the structure's list, and are given only where an element's atoms differ by 0.05 e or more.", "A Bader charge is not an oxidation state: in a salt it's usually smaller, and in an alloy it also counts how the atoms share the space.", "Our own script averages the atoms' charges, and gives any maximum of the density on a bond between two like atoms of a non-metal or metalloid to those atoms.", "Electrons between the atoms, as in an electride, count as an atom's unless the density has a maximum there.", "The values leave out spin–orbit coupling."], "structure": {"cell": {"a": 4.039, "b": 11.746, "c": 5.569}, "sites": [["Au", "4c", 0, -0.0044, 0.25], ["Au", "4c", 0, 0.66, 0.25], ["Sb", "4c", 0, 0.334, 0.25]], "relaxed_in": "r²SCAN", "starting_structure": "a calculated one from the Alexandria database"}, "values": {"mean_charges_e": {"Au": -0.33, "Sb": 0.66}, "charges_of_unlike_sites_e": {"Au1": -0.26, "Au2": -0.4}, "mean_basin_volumes_Å3": {"Au": 22.3, "Sb": 21.4}}, "ground_state": {"method": "r²SCAN", "program": "our DFT code", "energy_above_hull_meV_per_atom": 46, "magnetic_order": "none"}, "notes_on_the_results": {"notes": ["The remaining notes are on the crystal's structure and ground state.", "Another structure of this formula, one from Alexandria in space group Pnma, lies 6 meV per atom below the crystal."]}, "run_times": {"this_property": ["Our DFT code, r²SCAN single point with Bader charges (6 atoms, 648 k-points): 26 s on 4 vCPUs (Intel Xeon)."]}}